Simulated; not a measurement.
{"formula": "CaTiF6", "space_group": "Fm-3m", "property": "core-level shift in X-ray photoemission", "of": {"line": "F 1s", "reference": "LiF, in space group 225"}, "method": {"name": "r²SCAN without spin–orbit coupling, with a core electron taken out of one atom in a supercell of 64 atoms, and the valence electrons relaxed (ΔSCF). Our own script subtracts the reference crystal's result", "program": "VASP 6.6.1, with our DFT code and pydefect 0.10.1 for a charged supercell's images", "known_error": "We have set no line of F against a measurement. Counted from the valence band's top, O's line in four ionic oxides came out 1.1 to 1.4 eV too high in our tests, and any such error in the reference's line makes this shift too low, unless this crystal shares it."}, "notes": ["The hole leaves the supercell charged. The screening part includes a correction of +0.98 eV for its periodic images, with the electrons' permittivity of 2.0 that our DFT code gives in r²SCAN.", "Counted from the valence band's top, as the known error's measurements of such crystals are too, a shift tells as much of that top as of the atom's charge. Counted from the Fermi level, as most spectra are, the line would lie higher by up to that top's real distance from the conduction band. The top is r²SCAN's, whose error differs between kinds of state, so a small shift between two crystals with unlike tops may be the functional's.", "The reference is counted from its valence band's top, so the shift is higher than it would be from its Fermi level, by up to its gap. The reference's hole is corrected for its periodic images, and that is subtracted with it.", "A positive shift is a higher binding energy than the reference's. The initial-state part is from the level's depth in the ground state, and the screening part is positive where the hole is screened less well than in the reference. Satellites, vibrations and surfaces are left out.", "The level's depth is from the crystal's own cell, and the screening part from two runs of the supercell with the same settings, with the hole and without. There the hole's atom is a species of its own, and the others may have softer PAW files.", "The reference was calculated at its measured structure.", "The remaining notes are on the crystal's structure and ground state.", "A measured crystal that otherwise matches it is reported with a distortion to a lower symmetry, which the calculated one lacks.", "The gap of a halide in r²SCAN is typically 25 to 35% too narrow, by our tests."], "structure": {"cell": {"a": 8.241}, "sites": [["Ca", "4a", 0, 0, 0], ["Ti", "4b", 0.5, 0.5, 0.5], ["F", "24e", 0.2731, 0, 0]], "relaxed_in": "r²SCAN", "starting_structure": "a measured one from the Crystallography Open Database"}, "values": {"binding_energy_shift_eV": -0.38, "initial_state_part_eV": 0.38, "screening_part_eV": -0.76, "counted_from": "the valence band's top", "reference_counted_from": "the valence band's top"}, "ground_state": {"method": "r²SCAN", "program": "our DFT code", "energy_above_hull_meV_per_atom": 0, "magnetic_order": "none"}, "notes_on_the_results": {"notes": ["Only the shift is given, since we have no measured line of the reference to set a scale.", "The remaining notes are on the crystal's structure and ground state.", "The crystal's relaxation began in space group R-3m with 8 atoms in the primitive cell, and ended within 0.03 Å of the higher symmetry of space group Fm-3m."]}, "run_times": {"this_property": ["Our DFT code, r²SCAN DFPT permittivity and Born charges with their ground state, 2 runs: 2 s (2 atoms, 8×8×8 k-mesh) and 42 s (8 atoms, 4×4×4 k-mesh) on 4 vCPUs (Intel Xeon).", "pydefect, image-charge correction, 2 runs: 2 s each on 4 vCPUs (AMD EPYC).", "Its runs, timed or not, include those on its reference."]}}